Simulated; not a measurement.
{"formula": "Ca2NbPt3Si4", "space_group": "P-4m2", "property": "orbital make-up of the electronic states", "method": {"name": "r²SCAN, with Löwdin's projections of the states", "program": "our DFT code", "known_error": "In our tests on 61 crystals, our DFT code and VASP agreed within 0.05 eV on a centre and 1 point on a share nine times in ten, but another choice of orbitals often changes a share by 10 to 60% of itself, and typically moves a centre by 0.1 eV, or by 0.3 for an early metal's d and 0.7 for a metal's p."}, "notes": ["Our DFT code projects the states on free atoms' orbitals, made orthogonal by Löwdin's method, and our own script averages over energy, so counts and shares are approximate.", "A shell's centre is the mean energy of the middle 80% of its filled states, over all its element's atoms, and its marks are the means around their 10% and 90% points. Its count includes its share of the bonds, so a formally empty shell has one too.", "Energies are from the Fermi level, and states are counted down to −12 eV, or −17 for Nb 4d and Si 3p. A shell may have gaps between its marks, so its centre is a mean and needn't be a level. Weight in a distant band can pull a mark far out, and the centre too.", "Densities of states are of both spins, and are converged to about 5%, except beside narrow peaks and in dips. Those at the Fermi level are averaged over about 0.1 eV, so beside a steep edge they take in its tail.", "The rest of the states lies in shells that aren't named, such as most elements' outer s, or in no orbital, as between the atoms. Most metals' empty p shells aren't projected on, so their neighbours' counts and shares take in part of that weight.", "The empty d shell of Ca is projected on for the shares, and not for the counts.", "The d shell of Ca is wide enough to take in part of the neighbours' states, so its weight at the Fermi level can be too high.", "These states are calculated without spin–orbit coupling, which would split Pt 5d."], "structure": {"cell": {"a": 4.131, "c": 10.52}, "sites": [["Ca", "2g", 0, 0.5, 0.2575], ["Nb", "1a", 0, 0, 0], ["Pt", "1b", 0.5, 0.5, 0], ["Pt", "2g", 0, 0.5, 0.6211], ["Si", "1c", 0.5, 0.5, 0.5], ["Si", "1d", 0, 0, 0.5], ["Si", "2g", 0, 0.5, 0.8556]], "relaxed_in": "r²SCAN", "starting_structure": "a calculated one from the Alexandria database"}, "values": {"filled_shells": {"Nb 4d": {"electrons_per_atom": 4.5, "centre_eV": -2.24, "lower_mark_eV": -6.1, "upper_mark_eV": -0.4}, "Pt 5d": {"electrons_per_atom": 9.0, "centre_eV": -4.32, "lower_mark_eV": -6.3, "upper_mark_eV": -2.1}, "Si 3p": {"electrons_per_atom": 3.1, "centre_eV": -3.61, "lower_mark_eV": -7.0, "upper_mark_eV": -0.7}}, "states_at_the_fermi_level_per_eV_per_atom": 0.4, "mean_states_per_eV_per_atom_in_ranges_from_the_fermi_level": {"−1.5 to 0 eV": 0.5, "−0.3 to 0 eV": 0.35, "0 to 0.3 eV": 0.42, "0 to 1.5 eV": 0.4}, "shares_at_the_fermi_level_percent": {"Si 3p": 32, "Nb 4d": 24, "Pt 5d": 20, "Ca 3d": 13, "the rest": 11}, "states_at_the_fermi_level_per_eV_per_atom_of_its_element": {"Ca 3d": 0.26, "Nb 4d": 0.96, "Pt 5d": 0.26, "Si 3p": 0.32}}, "ground_state": {"method": "r²SCAN", "program": "our DFT code", "energy_above_hull_meV_per_atom": 68, "magnetic_order": "none"}, "notes_on_the_results": {"notes": ["Within 1.5 eV of the Fermi level the density of states, per eV and atom and averaged over about 0.1 eV, is highest (0.61) at −0.70 eV. Within 1.5 eV of the Fermi level it is lowest (0.25) at +1.10 eV."]}, "run_times": {"this_property": ["Our DFT code, r²SCAN single point with density of states, 2 runs (10 atoms, 324 k-points, 1,792-point k-mesh for the density of states): 19 to 23 s each on 16 vCPUs (AMD EPYC).", "Of these, the runs added for the analysis of the shells (methods run: r²SCAN) used 6.1 vCPU-minutes.", "Of these, the runs added for the analysis of the Fermi level (methods run: r²SCAN) used 5.1 vCPU-minutes.", "A calculation may also rest on runs that weren't added for it."]}}